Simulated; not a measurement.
{"formula": "KBiMgI6", "space_group": "P312", "property": "band gap", "method": {"name": "HSE06, without phonons or spin–orbit coupling, but for the values that name the coupling", "program": "dft", "known_error": "In our tests on 56 compounds of Tl, Pb or Bi, HSE06 without spin–orbit coupling missed the measured gap by 0.5 eV on average, and was usually too wide."}, "notes": ["HSE06's band edges were sought on its k-mesh, at points where the ground state's bands lie at or near their edges, and where its own levels pointed to a narrower gap. So a place that symmetry doesn't fix is usually taken from those bands, and is only rough.", "The change that spin–orbit coupling makes to the gap is from HSE06 made self-consistent with it.", "In our tests on 16 gaps under 4 eV, HSE06 with the coupling was 0.2 eV narrower than measured on average, and it can be 1 eV narrower in an ionic crystal.", "Coordinates of k are in the reciprocal axes of the conventional cell."], "structure": {"cell": {"a": 7.701, "c": 7.421}, "sites": [["K", "1a", 0, 0, 0], ["Bi", "1d", "1/3", "2/3", 0.5], ["Mg", "1f", "2/3", "1/3", 0.5], ["I", "6l", 0.3738, 0.0158, 0.2662]], "relaxed_in": "r²SCAN+rVV10", "starting_structure": "a calculated one from the Alexandria database"}, "values": {"band_gap_eV": 3.5, "gap_type": "indirect, but nearly direct", "valence_top_at": "near k = (0.33, −0.15, 0.39)", "conduction_bottom_at": "near k = (0.67, −0.33, 0.17)", "least_direct_gap_eV": 3.53, "least_direct_gap_at": "near k = (0.62, −0.31, 0.22)", "band_gap_with_spin_orbit_eV": 2.32, "least_direct_gap_with_spin_orbit_eV": 2.34}, "ground_state": {"method": "r²SCAN+rVV10", "program": "dft", "energy_above_hull_meV_per_atom": 29, "band_gap_eV": 3.07, "band_gap_with_spin_orbit_eV": 1.96, "magnetic_order": "none"}, "run_times": {"this_property": ["HSE06 single point with band energies, 2 runs (9 atoms): 44 s (12 k-points, bands at 5 k-points) and 55 s (3×3×3 k-mesh, bands at 6 k-points) on 16 vCPUs (Intel Xeon).", "HSE06+SOC single point with band energies (9 atoms, 12 k-points, bands at 5 k-points): 10 min on 16 vCPUs (Intel Xeon).", "Together these used 3.1 vCPU-hours."]}}